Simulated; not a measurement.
{"formula": "Sr2CoMoO6", "space_group": "P-1", "property": "relaxed structure and formation energy", "method": {"name": "r²SCAN+U (U = 2.3 eV on Co and 2.7 eV on Mo)", "program": "dft", "known_error": "On oxides and halides with a U in our tests, it missed measured formation enthalpies by 0.03 eV per atom and volumes by 1% on average. Its competing phases and elements may have used one too. Put on one zero, their energies agreed within 0.13 meV per atom in nine of ten, but about one magnetic run in fifty ended in another state."}, "notes": ["The hull is built from a list of measured and predicted phases of these elements, in the same method. Most of those were relaxed by a learned potential and then loosely by DFT, which in a few left the potential's cell as it was.", "The energies of the metals with a U, and of O₂, F₂ and Cl₂, each have a shift that is fitted to measured formation enthalpies.", "A label such as O1 counts that element's sites, in the structure's order.", "The formation energy is relative to fcc Sr (ferromagnetic in r²SCAN, unlike the real metal; the moments lower that metal by about 8 meV per Sr atom), Co's fitted energy, Mo's fitted energy and O₂'s fitted energy.", "Its gap is called direct or indirect in the zone of the magnetic cell, which is twice as large as the crystal's primitive cell and folds its bands.", "In our tests on oxides, the gap in r²SCAN with a U missed measured ones by 0.5 eV on average, and was about as often too wide as too narrow.", "r²SCAN+U can choose the wrong magnetic order, or give one to a crystal that really has none.", "With a U, an order of the d orbitals can distort a crystal far more than it really does."], "caution": "Some of these results are doubtful; see the notes after them.", "structure": {"cell": {"a": 5.573, "b": 5.582, "c": 5.591, "alpha": 119.51, "beta": 119.88, "gamma": 90.26}, "sites": [["Sr", "2i", 0.2522, 0.747, 0.4996], ["Co", "1a", 0, 0, 0], ["Mo", "1e", 0.5, 0.5, 0], ["O", "2i", 0.2219, 0.7017, 0.9925], ["O", "2i", 0.2752, 0.2067, 0.9616], ["O", "2i", 0.2832, 0.2809, 0.5206]], "relaxed_in": "r²SCAN+U (U = 2.3 eV on Co and 2.7 eV on Mo)", "before_relaxation": {"source": "a calculated one from the Materials Project", "space_group": "I4/m", "cell": {"a": 5.56, "c": 7.875}, "sites": [["Sr", "4d", 0, 0.5, 0.25], ["Co", "2a", 0, 0, 0], ["Mo", "2b", 0, 0, 0.5], ["O", "4e", 0, 0, 0.2522], ["O", "8h", 0.2159, 0.2869, 0]]}}, "values": {"formation_energy_eV_per_atom": -2.5, "energy_above_hull_meV_per_atom": 0, "band_gap_eV": 1.88, "gap_is_direct": false, "least_direct_gap_eV": 1.97, "density_g_per_cm3": 5.71, "volume_Å3_per_atom": 12.38, "magnetic_order": "antiferromagnetic", "kind_of_order_is_decided_in_this_method": true, "net_moment_μB_per_formula_unit": 0.0, "dimensions_of_bonding": 3, "is_polar": false, "nearest_neighbours_Å": {"Mo–O": 1.91, "Co–O": 2.07, "Sr–O": 2.53}, "neighbours": {"Sr": "12 O at 2.53 to 3.10 Å [SrO₁₂ cuboctahedron]", "Co": "6 O (4 at 2.07 and 2 at 2.08 Å) [CoO₆ octahedron]", "Mo": "6 O (2 at 1.91 and 4 at 1.92 Å) [MoO₆ octahedron]", "O1": "1 Mo at 1.92 Å, 1 Co at 2.07 Å (Mo–O–Co 164°) and 4 Sr (2 at 2.59 to 2.64 and 2 at 2.97 to 3.02 Å)", "O2": "1 Mo at 1.91 Å, 1 Co at 2.07 Å (Mo–O–Co 162°) and 4 Sr at 2.53 to 3.10 Å", "O3": "1 Mo at 1.92 Å, 1 Co at 2.08 Å (Mo–O–Co 170°) and 4 Sr (1 at 2.65, 1 at 2.66 and 2 at 2.93 Å)"}, "shortest_distances_of_other_pairs_Å": {"Sr–Mo": 3.41, "Sr–Co": 3.41, "Sr–Sr": 3.91, "Co–Mo": 3.93}, "lowest_mixture_of_other_formulas": [{"formula": "Sr3MoO6", "space_group": "P1", "share_of_atoms": 0.5, "formation_energy_eV_per_atom": -2.848, "structure_is_by_analogy": true}, {"formula": "SrMoO4", "space_group": "I4_1/a", "share_of_atoms": 0.3, "formation_energy_eV_per_atom": -2.678, "structure_is_from": "the Materials Project"}, {"formula": "CoO", "space_group": "P6_3mc", "share_of_atoms": 0.2, "formation_energy_eV_per_atom": -1.233, "structure_is_from": "the Materials Project"}], "energy_above_that_mixture_meV_per_atom": -26}, "measured": ["The measured enthalpy of formation is −2.511 eV per atom, at 298 K, by drop solution calorimetry, for the crystal whose published structure has space group I4/m (Sereda et al., Physical Chemistry Chemical Physics, 2018).", "The measured magnetic order of its Co atoms is antiferromagnetic, with k = (1/2, 0, 1/2), down to 10 K, by neutron powder diffraction, on a polycrystal, for the crystal whose published structure has space group I4/m (Ivanov et al., Materials Research Bulletin, 2005).", "The measured Néel temperature of its Co atoms is 36 K, by neutron powder diffraction, on a polycrystal, for the crystal whose published structure has space group I4/m (Ivanov et al., Materials Research Bulletin, 2005).", "The measured heat capacity is 21.27 J/(K·mol of atoms), at 298.15 K, by relaxation and adiabatic calorimetry, for the crystal whose published structure has space group I4/m (Sereda et al., Physical Chemistry Chemical Physics, 2018).", "The measured standard entropy is 24.44 J/(K·mol of atoms), at 298.15 K, by relaxation and adiabatic calorimetry, for the crystal whose published structure has space group I4/m (Sereda et al., Physical Chemistry Chemical Physics, 2018).", "A measured enthalpy of formation is usually for about 298 K, and from the elements in their standard states. It includes zero-point motion and the heat that the compound and its elements take up from 0 K, which a calculated formation energy leaves out.", "A real order can be non-collinear, or repeat over a longer distance than any of the few arrangements that are calculated.", "Measured on Sr2CoMoO6 (I4/m): formation enthalpy -2423 kJ/mol (powder, 298.15 K, drop solution calorimetry).", "Measured on Sr2CoMoO6 (I4/m): formation enthalpy -2423 kJ/mol, or -2.511 eV/atom (powder, 298.15 K, drop solution calorimetry)."], "notes_on_the_results": {"notes": ["A learned potential took the relaxation's first steps, and DFT finished it. Its relaxation looked for no distortion of lower symmetry, except any that an order of spins or orbitals brings. A separate calculation of its harmonic phonons, in the same method, gave an imaginary mode. That may mean that the crystal would distort at 0 K, but in a metal or a magnet it can also be only an error of that calculation. These values are for the structure as given.", "The crystal's relaxation began in space group I4/m with 10 atoms in the primitive cell, and didn't keep that symmetry.", "Through its 12 O, Sr shares faces with 6 Sr, 4 Co and 4 Mo, and corners with 12 Sr. Through its 6 O, Co shares faces with 8 Sr, and corners with 6 Mo. Through its 6 O, Mo shares faces with 8 Sr, and corners with 6 Co.", "The CoO in the mixture lies 4 meV per atom below its usual form, which is in space group Fm-3m (COD 1533087).", "Another structure of this formula, one from the Materials Project in space group I4/m, is level with the crystal, and has nearly the same volume.", "Occupations of the d shells' natural orbitals, out of 1 for each spin, with U = 2.3 eV on Co and 2.7 eV on Mo: Co, majority 1.00, 0.99 × 4 and minority 0.98, 0.97, 0.13, 0.12, 0.05; Mo, 0.42 × 2, 0.39 × 2, 0.38 in both spins.", "The electrons with a U may settle in several states, and this is the lowest that a search found in this cell. The orbitals with a U have less symmetry than the starting structure, and the atoms were free to follow."]}, "run_times": {"relaxation_and_ground_state": ["The learned potential PET-OMat, first guess at the structure, which DFT may not use (10 atoms): 6 s on 4 vCPUs (Intel Xeon).", "r²SCAN+U single point (10 atoms, 4×4×4 k-mesh, spin-polarised): 9 s on 4 vCPUs (AMD EPYC).", "r²SCAN+U search for the lowest filling of the orbitals, 3 runs (spin-polarised, light settings): from 18 s (20 atoms, 12 k-points) to 50 s (10 atoms, 3×3×3 k-mesh) on 4 vCPUs (AMD EPYC), summing to 1.9 min.", "r²SCAN+U single point, 8 runs: from 7 s (10 atoms, 4×4×4 k-mesh, light settings) to 20 s (20 atoms, 24 k-points, spin-polarised, light settings) on 4 vCPUs (AMD EPYC), summing to 2.0 min.", "r²SCAN+U single point, 7 runs (20 atoms, 32 k-points, spin-polarised, light settings): 7 to 12 s each on 16 vCPUs (AMD EPYC), summing to 65 s.", "r²SCAN+U relaxation (10 atoms, 4×4×4 k-mesh, spin-polarised, 10 steps): 35 s on 4 vCPUs (AMD EPYC).", "r²SCAN+U relaxation, 5 runs (spin-polarised): from 21 s (10 atoms, 4×4×4 k-mesh, 11 steps) to 54 s (20 atoms, 196 k-points, 4 steps) on 16 vCPUs (AMD EPYC), summing to 2.5 min.", "r²SCAN+U single point with band energies, 2 runs (20 atoms, 196 k-points, spin-polarised): 27 s (bands at 21 k-points) and 35 s (bands at 155 k-points) on 16 vCPUs (AMD EPYC).", "Together these used 93 vCPU-minutes."]}}